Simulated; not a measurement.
{"material": "amorphous Zr₅₈Ta₃₆Ti₆ oxide", "nominal_atomic_percent": {"O": 68.55, "Ta": 11.32, "Ti": 1.89, "Zr": 18.24}, "how_its_cells_were_made": "The learned potential PET-MAD-S 1.6 cooled 6 melts of about 101 atoms (starting temperature 4000 to 4500 K) at 89 to 99 K/ps, with its pressure corrected to DFT's, to 45% of their starting temperature, and then to 300 K in a few ps. VASP, in r²SCAN+rVV10 without spin, then relaxed each glass's atoms and volume at 0 K. Springs kept the hot anions from pairing. So fast a quench leaves more disorder than a real glass has, and the composition may really crystallise or unmix.", "cells": 6, "density": {"method": "The volume that VASP's r²SCAN+rVV10 gave after the learned potential's quench.", "known_error": "It was 4% from the measured density (root mean square) in 45 oxide glasses and dense films.", "g_per_cm3": 6.35}, "thermal_conductivity": {"method": "Calculated by the harmonic theory of Allen and Feldman, in r²SCAN+rVV10 without spin, by our plane-wave PAW DFT code. That relaxed each cell's atoms again at its volume, to 0.003 eV/Å, and found its force constants by perturbation theory, at 500 eV and Γ. They were interpolated to 4×4×4 wavevectors, with the long-ranged forces of the Born charges. A mode's diffusivity sums its couplings to the others by the heat flux, and we gave that sum's delta function a Gaussian's standard deviation of 1.1 to 1.2 meV, which is four spacings of the lower half of the modes. The modes have Bose–Einstein statistics, and the structure is frozen at every temperature. Anharmonicity, the long free paths of sound waves, any electrons' heat and a film's interfaces are left out.", "known_error": "It usually reads low, and it failed its check on films. For about 55 bulk oxide glasses at room temperature, it gave a median 0.8 of the measured value, and 0.65 to 1.1 for eight in ten. About a quarter of those were measured as diffusivities, which we multiplied by our own heat capacities. For 19 oxide and nitride films the median was 0.8 too, but that range was 0.5 to 1.6, and it predicted the changes between one laboratory's films no better than assuming none. In–Zn and In–Ga–Zn oxides read 0.45 to 0.75, and no oxide of Hf or Zr could be checked. Other temperatures are nearly unchecked, and the cold values can be much lower still, as Si₃N₄'s was at 100 K.", "numerical_tests": "In tests on three to fourteen oxide cells each, other k-points, a higher cutoff or HSE06 moved the value at 300 K by under 2%. Twice the atoms moved Al₂O₃'s by 2%, and SiO₂'s by −1 ± 8%. VASP's force constants, with our own sum, agreed within 3% in two cells.", "at_300_k_w_per_m_k": 0.883, "its_standard_error_over_the_cells": 0.03, "by_cell_at_300_k_w_per_m_k": {"1": 0.89, "2": 0.898, "3": 0.768, "4": 0.854, "5": 0.945, "6": 0.944}, "thermal_diffusivity_at_300_k_mm2_per_s": 0.365, "by_temperature_w_per_m_k": {"100 K": 0.422, "150 K": 0.596, "200 K": 0.724, "250 K": 0.816, "300 K": 0.883, "400 K": 0.968, "500 K": 1.02, "600 K": 1.04}}, "minimum_thermal_conductivity": {"method": "Cahill and Pohl's formula, for comparison, with the speeds of sound from Voigt's averages of VASP's r²SCAN+rVV10 elastic constants. For those a learned potential proposed how the ions follow a strain.", "known_error": "For about 75 oxides and nitrides, the value at 300 K was a median 1.0 times the measured one, and 0.7 to 1.6 for eight in ten. Such cells' Young's moduli average about a fifth under the measured ones, so the speeds are probably a tenth low.", "longitudinal_and_transverse_speeds_km_per_s": [4.99, 2.64], "at_300_k_w_per_m_k": 0.94, "at_high_temperature_w_per_m_k": 1.0}, "thermodynamics": {"method": "Our harmonic sums over the same r²SCAN+rVV10 modes of our DFT code, at constant volume.", "known_error": "They weren't checked against measurements. They leave out anharmonicity, expansion, the glass transition and the configurational entropy.", "heat_capacity_j_per_g_k": {"100 K": 0.153, "150 K": 0.234, "200 K": 0.298, "250 K": 0.346, "300 K": 0.381, "400 K": 0.427, "500 K": 0.453, "600 K": 0.468}, "vibrational_entropy_at_300_k_j_per_k_and_mole_of_atoms": 19.2, "zero_point_energy_mev_per_atom": 70.2}, "vibrations": {"method": "Our sums over the same harmonic r²SCAN+rVV10 modes and Allen–Feldman diffusivities of our DFT code, with the cells pooled. A participation ratio is 1 where all atoms share a mode's energy equally.", "known_error": "They weren't checked against measurements. In four cells of various glasses, VASP's wavenumbers agreed within about 5 cm⁻¹ (root mean square). So small a cell describes the lowest band poorly, and overstates a localised mode's participation ratio.", "columns": ["per cent of the modes", "their mean diffusivity in mm²/s", "per cent of the conductivity at 300 K", "their mean participation ratio at Γ", "per cent of the infrared intensity at Γ, by the Born charges of every cell"], "by_wavenumber_per_cm": {"0 to 50": [1.5, 0.924, 5.2, 0.19, 0.1], "50 to 100": [6.5, 0.531, 12.6, 0.25, 0.8], "100 to 150": [8.4, 0.433, 13.0, 0.31, 1.5], "150 to 200": [8.9, 0.392, 12.1, 0.38, 3.0], "200 to 250": [9.1, 0.365, 11.1, 0.41, 6.4], "250 to 300": [8.7, 0.337, 9.3, 0.42, 9.5], "300 to 350": [7.6, 0.308, 7.0, 0.42, 10.3], "350 to 400": [7.1, 0.29, 5.8, 0.38, 12.2], "400 to 450": [6.9, 0.294, 5.3, 0.35, 10.9], "450 to 500": [6.6, 0.284, 4.6, 0.33, 10.2], "500 to 550": [5.9, 0.276, 3.6, 0.3, 9.0], "550 to 600": [4.9, 0.295, 2.9, 0.26, 7.3], "600 to 650": [4.2, 0.295, 2.3, 0.24, 5.8], "650 to 700": [3.3, 0.312, 1.7, 0.25, 4.3], "700 to 750": [2.8, 0.332, 1.4, 0.26, 3.0], "750 to 800": [2.5, 0.308, 1.0, 0.22, 2.0], "800 to 850": [2.4, 0.216, 0.6, 0.17, 1.8], "850 to 900": [1.4, 0.154, 0.2, 0.1, 1.1], "900 to 950": [0.9, 0.083, 0.1, 0.06, 0.6], "950 to 1000": [0.1, 0.016, 0.0, 0.05, 0.1]}}, "dielectric_response": {"method": "Perturbation theory in r²SCAN+rVV10 by our DFT code, on a shifted 2×2×2 mesh, with the ions' part from the harmonic modes at Γ. One soft mode can dominate that part in a cell, so these are medians over every cell.", "known_error": "These weren't themselves checked against measurements. In 356 oxide cells both constants were a median 2% above those of a method in VASP, whose static constant erred by about 25% against measured oxides. That one was 1.6 to 1.8 times too high for five of nine films with much La or Zr, and only 0.4 to 0.6 of the four highest measured constants, those of Nb₂O₅, SrTa₂O₆, LaLuO₃ and a bismuth borate.", "electronic_dielectric_constant": 4.64, "static_dielectric_constant": 22.1, "mean_born_charges_e": {"O": -2.55, "Ta": 5.99, "Ti": 4.91, "Zr": 5.33}}, "run_times": ["r²SCAN+rVV10 relaxation, perturbation theory with a field and Allen–Feldman sums in our DFT code, 6 runs (98 to 102 atoms): 640 to 728 s each on 16 vCPUs (AMD EPYC)."]}